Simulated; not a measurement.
{"formula": "LaFeAsO", "space_group": "P4/nmm", "property": "effective masses", "method": {"name": "r²SCAN without spin–orbit coupling or phonons, as the bare bands' conductivity masses, averaged over each edge's carriers at 300 K", "program": "The DFT code and BoltzTraP2 26.3.1", "known_error": "We have no test on magnets, whose masses depend strongly on the functional."}, "notes": ["A carrier's mass is the harmonic mean over directions.", "The distance to the next band is the least at one k-point, among the states within 0.1 eV of the edge.", "The masses are averaged over magnetic domains.", "The moments are held in their order, which a real crystal may have lost at 300 K. Another order, even of nearly the same energy, can halve or double a heavy mass.", "The remaining notes are on the crystal's structure and ground state.", "In square sheets of Fe in tetrahedra, r²SCAN gives moments that are too large, and often a gap. Real crystals with such sheets are mostly metals, with smaller moments or, as in FeSe and LiFeAs, no magnetic order.", "r²SCAN can choose the wrong magnetic order, or give one to a crystal that really has none."], "caution": "Some of these results are doubtful; see the notes after them.", "values": {"electron_mass_mₑ": 0.87, "electron_masses_by_direction_mₑ": {"in the ab plane": 0.64, "along c": 3.4}, "electron_density_of_states_mass_mₑ": 1.1, "effective_density_of_conduction_states_at_300_K_per_cm3": 3e+19, "distance_to_the_next_conduction_band_of_its_spin_eV": 0.13, "hole_mass_mₑ": 0.8, "hole_masses_by_direction_mₑ": {"in the ab plane": 0.54, "along c": 45}, "hole_density_of_states_mass_mₑ": 1.8, "effective_density_of_valence_states_at_300_K_per_cm3": 6.2e+19, "distance_to_the_next_valence_band_of_its_spin_eV": 0.63}, "structure": {"origin_choice": 2, "cell": {"a": 4.06, "c": 8.882}, "sites": [["La", "2c", 0.25, 0.25, 0.3617], ["Fe", "2a", 0.75, 0.25, 0], ["As", "2c", 0.25, 0.25, 0.8454], ["O", "2b", 0.75, 0.25, 0.5]], "relaxed_in": "r²SCAN", "starting_structure": "a measured one from the Crystallography Open Database"}, "ground_state": {"method": "r²SCAN", "program": "dft", "energy_above_hull_meV_per_atom": 0, "magnetic_order": "antiferromagnetic"}, "notes_on_the_results": {"notes": ["HSE06 puts a band edge in another valley, so the masses may differ from these.", "The gap of these bands, 0.40 eV, is well under HSE06's, 1.17, but HSE06 can overstate the gaps of such compounds, so either may be the nearer.", "The real crystal may be a metal, without these band edges.", "The magnetic cell is twice as large as the crystal's primitive cell. That folds the bands, so the next band can be the same one, brought from another wavevector.", "The remaining notes are on the crystal's structure and ground state.", "In its magnetic order, a distortion strains the crystal by up to 1.1%, which is averaged out in the structure that is given."]}, "run_times": {"this_property": ["r²SCAN single point with band energies, 7 runs (16 atoms, 147 k-points, spin-polarised): from 17 s (bands at 1 k-point) to 56 s (bands at 216 k-points) on 16 vCPUs (AMD EPYC), summing to 4.7 min.", "BoltzTraP2, band interpolation and Boltzmann transport (16 atoms, 8 bands, 687 irreducible k-points): 27 s on 4 vCPUs (AMD EPYC).", "Together these used 77 vCPU-minutes."]}}